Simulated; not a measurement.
{"formula": "CaAlSiN3", "space_group": "P2_1", "property": "Seebeck coefficient against doping and temperature", "of": {"carriers": "electrons"}, "method": {"name": "Boltzmann equation at a constant relaxation time, on HSE06's bands with spin–orbit coupling, as our own script fitted them to its levels and r²SCAN's", "program": "The DFT code and BoltzTraP2 26.3.1", "known_error": "In our only tests with gaps over 1 eV in r²SCAN, on three oxides and TiCoSb, whose gaps reach 2.2 eV, it fell short of all 14 measured coefficients, typically by a third."}, "notes": ["BoltzTraP2 interpolated the bands from 299 k-points that symmetry leaves distinct, and misses further points near the edges by about 1 meV.", "Each mass is that of one parabolic band with as many electrons and the same conductivity or Seebeck coefficient.", "The values without an axis are for grains of all orientations side by side. In so low a symmetry the axes are the conductivity's principal ones, which are found anew at each doping and temperature.", "While one sign of carrier conducts, the coefficient depends on how the relaxation time changes with energy, and not on its length. The second set of values has scattering in proportion to the density of states, which in doped crystals missed measurements by more, nearly always falling short, and sometimes had the wrong sign.", "Doping only moves the Fermi level in the static crystal's bands, which is crude at 10²¹ per cm³. Phonon drag and polarons are left out, and whether the crystal can be so doped or so heated isn't calculated.", "The remaining notes are on the crystal's structure and ground state.", "The gap in r²SCAN is typically 20 to 30% too narrow, by our tests."], "caution": "Some of these results are doubtful; see the notes after them.", "structure": {"cell": {"a": 5.648, "b": 5.043, "c": 5.662, "beta": 119.6}, "sites": [["Ca", "2a", 0.1905, 0, 0.0059], ["Al", "2a", 0.1683, 0.4686, 0.6528], ["Si", "2a", 0.4833, 0.9722, 0.6499], ["N", "2a", 0.1739, 0.1059, 0.5836], ["N", "2a", 0.2604, 0.5061, 0.0166], ["N", "2a", 0.4213, 0.6305, 0.5672]], "relaxed_in": "r²SCAN", "starting_structure": "a guess, made by putting other elements into another crystal's structure, and relaxing or resizing it with learned potentials"}, "values": {"net_doping_per_cm3": [1e+18, 1e+19, 1e+20, 1e+21], "seebeck_coefficient_microvolt_per_K": {"300 K": [-515, -319, -138, -33], "600 K": [-601, -403, -211, -74], "900 K": [-656, -458, -265, -115]}, "seebeck_coefficient_with_scattering_by_density_of_states_microvolt_per_K": {"300 K": [-471, -277, -108, -7], "600 K": [-558, -361, -172, -17], "900 K": [-603, -405, -211, -39]}, "seebeck_coefficient_by_axis_microvolt_per_K": {"best conducting": {"300 K": [-512, -316, -134, -27], "600 K": [-595, -397, -205, -84], "900 K": [-644, -446, -252, -128]}, "second": {"300 K": [-518, -321, -140, -38], "600 K": [-605, -407, -216, -59], "900 K": [-665, -467, -274, -91]}, "third": {"300 K": [-520, -324, -144, -34], "600 K": [-609, -411, -219, -87], "900 K": [-670, -472, -278, -135]}}, "conductivity_over_relaxation_time_1e18_per_ohm_m_s": {"300 K": [0.028, 0.28, 2.8, 26], "600 K": [0.028, 0.28, 2.8, 25], "900 K": [0.027, 0.27, 2.7, 24]}, "conductivity_over_relaxation_time_by_axis_1e18_per_ohm_m_s": {"best conducting": {"300 K": [0.04, 0.4, 4.0, 33], "600 K": [0.039, 0.39, 3.8, 33], "900 K": [0.036, 0.36, 3.6, 32]}, "second": {"300 K": [0.032, 0.32, 3.3, 33], "600 K": [0.033, 0.33, 3.3, 31], "900 K": [0.033, 0.33, 3.3, 29]}, "third": {"300 K": [0.011, 0.11, 1.2, 12], "600 K": [0.012, 0.12, 1.2, 12], "900 K": [0.012, 0.12, 1.2, 12]}}, "fermi_level_above_the_conduction_band_bottom_eV": {"300 K": [-0.09, -0.03, 0.06, 0.31], "600 K": [-0.23, -0.11, 0.02, 0.3], "900 K": [-0.4, -0.22, -0.02, 0.27]}, "conductivity_mass_in_electron_masses": {"300 K": [1.0, 1.0, 1.0, 1.1], "600 K": [1.0, 1.0, 1.0, 1.1], "900 K": [1.0, 1.0, 1.0, 1.2]}, "seebeck_mass_in_electron_masses": {"300 K": [1.2, 1.2, 1.2, 1.1], "600 K": [1.1, 1.1, 1.1, 1.3], "900 K": [1.2, 1.2, 1.2, 1.4]}, "highest_power_factor_over_relaxation_time_1e10_W_per_m_K2_s": {"300 K": 5.3, "600 K": 14, "900 K": 32}, "doping_at_that_power_factor_per_cm3": {"300 K": 1e+20, "600 K": 3e+20, "900 K": 1e+21}, "seebeck_coefficient_at_that_power_factor_microvolt_per_K": {"300 K": -138, "600 K": -137, "900 K": -115}, "gap_of_these_bands_eV": 4.74}, "ground_state": {"method": "r²SCAN", "program": "dft", "energy_above_hull_meV_per_atom": 0, "magnetic_order": "none"}, "notes_on_the_results": {"notes": ["The bands are r²SCAN's, corrected by a fit to HSE06's own levels at 64 k-points. Near the edges the fit misses a point that is left out of it by about 2 meV, on average.", "The bands have a gap of 4.74 eV, against a gap of 3.83 eV in r²SCAN with spin–orbit coupling.", "Within 0.3 eV of their bottom, the conduction bands have minima at Γ (one valley).", "The highest power factor is sought among the dopings of 10¹⁷ to 10²¹ per cm³ that give the coefficient the carriers' own sign, and leave the Fermi level within 0.5 eV of the gap. At 900 K it is still rising at one of those limits."]}, "run_times": {"this_property": ["r²SCAN+SOC single point with band energies, 6 runs (12 atoms, 64 k-points): from 10 s (bands at 16 k-points) to 34 s (bands at 183 k-points) on 16 vCPUs (AMD EPYC), summing to 1.7 min.", "Gaussian-process model of a hybrid's correction to the bands, 3 runs: 2 to 4 s each on 4 vCPUs (AMD EPYC), summing to 9 s.", "HSE06+SOC single point with band energies, 2 runs (12 atoms, 36 k-points, light settings): 80 s (bands at 28 k-points) and 82 s (bands at 20 k-points) on 16 vCPUs (AMD EPYC).", "BoltzTraP2, band interpolation and Boltzmann transport (12 atoms, 18 bands, 299 irreducible k-points): 11 s on 4 vCPUs (AMD EPYC).", "BoltzTraP2, band interpolation and search for valleys (12 atoms, 18 bands, 299 irreducible k-points): 4 s on 4 vCPUs (AMD EPYC).", "Together these used 71 vCPU-minutes."]}}